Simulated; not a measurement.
{"material": "amorphous SiO₂/largely crystalline HfO₂ with an oxide layer of 50% Sn and 50% W, at 10.9×10¹⁴ cations/cm²", "family": "thinner and thicker dipole layers between amorphous silica and largely crystalline hafnia", "design": {"dopant": "W", "codopant": "Sn", "share": 50, "cations": 12}, "added_cations_1e14_per_cm2": {"Sn": 5.44, "W": 5.44}, "method": "Learned potentials made this structure. NEP89 quenched the two films, and PET-MAD relaxed them, and then, with every mass set to 25 u, melted the middle of the stack at 5000 K, held it at 3200 K for 4.5 ps, cooled it to 1400 K in 9 ps and then to 100 K, and relaxed it. r²SCAN at 500 eV (PAW, Γ point, dipole correction) then relaxed it for up to 12 steps, towards 0.12 eV/Å. Atoms tagged 0 stayed where the potentials put them, and those tagged 2 moved as one body. The undoped stacks' and crystalline oxides' values were calculated beforehand in the DFT code, with the same PAW files. A threshold shift is the vacuum step of a blank, which is the same stack with a layer of HfO₂, less this stack's. The blank's layer has as many cations as this one. What HSE06 adds to the blank is taken from a blank with eight. No cell was tested for whether bonds still join the silica to the hafnia.", "check_against_measurements": "At this dose the method failed its check. With La, Al and Y, mean shifts from the blank were 0.37 V off, where predicting no shift gives 0.29, though the three came out in the measured order. From the stack with no layer, which wasn't the check's zero, they were 0.20 V off. The measured values were interpolated or scaled from other doses, and the other elements and quantities are unchecked at this one. No measured shift was compared for Sn. No measured shift was compared for W.", "limits": "There is no silicon channel, gate metal or fixed charge, and the layer was put at the interface by hand. The potentials have no explicit long-range electrostatics. PET-MAD's energies favour large dipoles more than r²SCAN's do, so it probably exaggerates differences between layers. The slab's free faces can set its gap. The melt's height is fixed by an assumed volume for each oxide, which the added thickness mostly repeats.", "note": "This is one small glass. Its step scatters from glass to glass by 0.6 to 1.2 V, depending on the layer, so only the mean of many is a prediction. A state's shares are as the DFT code divides it among the atoms, and another division would give other shares.", "zero_of_the_shifts": "The blank only adds HfO₂ to HfO₂, which should shift nothing, yet its vacuum step lies 0.41 ± 0.05 V from that of the stack with no layer, for an unknown cause. So the zero of these shifts is unsure by about that much, and those from the blank were mostly more negative than the measured ones.", "threshold_shift_of_all_cells_V": {"mean": -0.424, "standard_error": 0.084, "cells": 115, "mean_from_the_stack_with_no_layer": -0.031}, "r2SCAN": {"vacuum_step_hafnia_less_silica_eV": -1.069, "slab_gap_eV": 2.411, "highest_filled_state_shares": {"O": 0.96, "Si": 0.0, "Hf": 0.04, "Sn": 0.0, "W": 0.0}, "lowest_empty_state_shares": {"O": 0.39, "Si": 0.01, "Hf": 0.01, "Sn": 0.07, "W": 0.53}, "threshold_shift_V": -0.278, "largest_force_left_eV_per_angstrom": 0.067, "dopants": {"Sn": {"effective_coordination_number": 4.58, "oxygen_bond_angstrom": 2.027, "share_of_its_oxygens_on_Si": 0.41, "share_of_its_oxygens_on_Hf": 0.3}, "W": {"effective_coordination_number": 4.22, "oxygen_bond_angstrom": 1.815, "share_of_its_oxygens_on_Si": 0.19, "share_of_its_oxygens_on_Hf": 0.33}}, "Si_O_Si_bridges": 39, "oxygens_on_one_Si": 18, "O_O_bonds": 1}, "HSE06_on_that_structure": {"vacuum_step_hafnia_less_silica_eV": -1.171, "slab_gap_eV": 3.619}, "structure_from_the_learned_potentials": {"cell_angstrom": [10.5, 10.5, 32.0], "elements": "O Si Si Si O O O Si O O O O O O O Si O O Si Si O O Si O O Si O O Si O Si O Si O Si O O O Si O O O O O Si Si O O O Si O O O O Si O O Si O O O O O Si O Si O Si Si Si O O O O Hf O O O Hf Hf O Hf O Hf Hf O O Hf O O O O Hf O O O O Hf Hf O O O Hf O O Hf O O O O Hf O Hf Hf O O Hf Hf Hf O O O O O O O O O Hf O O Hf Hf Hf Hf O O O O Hf O O O O O O O O O Sn O W O W O O O Sn O O Sn O O O O O O Sn W Sn W O Sn O O O O O W O W O O O O O", "tags": "000101011001010100111011011100010111100000010000100101010111101011000101121212111112222212121112122222221121222112121211212212111121221211222111111111111111111111111111111111111111111111", "positions_angstrom": [[7.743, 0.365, 5.693], [9.655, 6.299, 8.312], [7.18, 1.645, 6.568], [9.844, 7.406, 10.878], [1.966, 5.513, 5.895], [2.389, 3.5, 9.745], [10.245, 7.582, 7.527], [1.818, 8.938, 10.348], [2.083, 2.444, 13.297], [6.762, 8.245, 5.498], [7.498, 1.3, 8.146], [2.81, 1.148, 10.74], [8.402, 5.485, 7.661], [3.909, 7.85, 14.087], [0.429, 5.288, 8.233], [0.765, 3.16, 12.598], [3.124, 0.401, 6.919], [3.268, 7.054, 7.657], [10.106, 9.896, 12.154], [5.581, 5.358, 19.067], [3.993, 6.157, 12.169], [9.973, 4.476, 5.941], [5.337, 6.04, 11.27], [5.724, 4.431, 11.322], [5.882, 6.712, 7.486], [0.53, 6.026, 13.135], [0.846, 7.624, 10.297], [7.09, 10.103, 10.266], [1.796, 0.036, 7.789], [5.55, 1.588, 6.368], [4.544, 6.226, 8.244], [4.156, 8.604, 16.85], [3.195, 3.532, 8.336], [9.016, 6.705, 9.72], [1.098, 9.912, 14.608], [9.017, 0.622, 18.287], [6.603, 9.477, 17.852], [1.057, 1.199, 8.684], [6.973, 10.341, 8.695], [4.412, 6.795, 5.359], [4.245, 4.676, 7.861], [9.366, 8.758, 5.507], [4.045, 2.17, 8.444], [1.168, 4.713, 12.458], [7.913, 9.271, 6.087], [8.308, 4.665, 6.264], [7.144, 5.593, 5.46], [2.264, 9.379, 8.835], [0.335, 5.23, 17.554], [2.872, 6.86, 6.079], [5.365, 10.351, 8.337], [4.806, 6.408, 9.795], [7.734, 9.245, 7.736], [9.434, 0.774, 12.569], [6.051, 6.814, 5.874], [0.531, 2.462, 11.153], [7.751, 3.126, 6.238], [6.449, 0.034, 11.712], [0.884, 10.038, 11.144], [8.231, 5.268, 16.044], [6.486, 7.012, 11.777], [1.903, 3.441, 7.324], [9.803, 6.481, 12.188], [0.908, 4.65, 6.801], [1.721, 7.113, 13.166], [3.181, 7.448, 12.607], [0.64, 10.018, 6.818], [0.274, 8.526, 6.327], [4.538, 0.976, 7.486], [1.653, 2.042, 10.037], [1.712, 7.989, 5.689], [10.109, 3.142, 13.74], [0.463, 6.443, 20.733], [2.243, 5.741, 24.82], [10.126, 2.356, 22.547], [10.216, 2.246, 24.613], [6.934, 4.485, 19.111], [2.244, 9.242, 24.823], [4.947, 2.106, 22.314], [2.478, 4.285, 17.72], [8.832, 1.944, 21.069], [9.88, 5.83, 22.515], [0.965, 7.461, 22.942], [3.71, 9.24, 26.22], [6.374, 0.497, 25.118], [7.49, 2.248, 24.821], [4.962, 5.746, 24.636], [6.374, 7.495, 25.119], [3.793, 0.291, 22.089], [5.005, 0.494, 26.593], [1.881, 4.567, 19.55], [7.82, 3.997, 26.637], [10.06, 1.944, 19.395], [6.261, 4.104, 22.886], [0.915, 4.022, 22.85], [7.487, 9.247, 24.823], [8.407, 5.796, 21.018], [3.71, 2.24, 26.22], [8.967, 2.245, 26.201], [10.259, 7.496, 26.568], [7.818, 0.498, 26.636], [10.215, 5.744, 24.613], [3.709, 5.74, 26.218], [4.962, 9.246, 24.637], [3.512, 8.12, 22.184], [2.636, 0.524, 20.393], [2.562, 7.49, 26.636], [6.184, 2.381, 20.893], [2.562, 3.99, 26.636], [5.005, 7.492, 26.593], [1.13, 0.49, 25.101], [3.502, 2.313, 20.634], [10.333, 9.177, 22.454], [1.13, 3.99, 25.098], [0.5, 0.507, 23.017], [2.561, 0.49, 26.641], [7.588, 3.738, 20.953], [8.967, 5.744, 26.201], [2.304, 3.806, 21.289], [3.785, 3.773, 22.698], [10.26, 3.992, 26.569], [8.978, 9.49, 21.076], [10.257, 0.495, 26.569], [5.005, 3.994, 26.594], [6.041, 7.423, 22.966], [4.963, 2.247, 24.637], [6.182, 0.471, 23.024], [8.743, 7.465, 19.131], [5.178, 9.294, 22.501], [3.874, 10.103, 19.261], [2.244, 2.239, 24.822], [4.866, 5.573, 22.548], [1.129, 7.491, 25.098], [8.966, 9.245, 26.201], [7.881, 7.86, 20.895], [7.489, 5.746, 24.821], [0.344, 0.639, 15.3], [6.04, 3.487, 16.438], [7.82, 7.495, 26.635], [6.374, 3.996, 25.119], [10.215, 9.245, 24.613], [0.08, 9.196, 13.558], [5.357, 5.636, 20.675], [0.943, 2.132, 20.971], [2.746, 6.246, 16.508], [2.844, 5.797, 21.762], [9.18, 8.792, 11.39], [7.944, 0.282, 15.592], [3.024, 8.507, 11.381], [10.202, 4.486, 15.805], [7.169, 9.776, 12.914], [7.292, 3.882, 15.377], [7.461, 2.433, 13.992], [6.915, 3.388, 12.311], [6.607, 4.645, 13.802], [1.148, 2.464, 18.158], [8.92, 3.999, 22.634], [9.703, 5.765, 19.159], [6.025, 8.778, 20.65], [3.053, 7.525, 19.564], [9.205, 1.429, 14.454], [1.405, 1.09, 18.628], [3.952, 4.649, 14.636], [9.217, 8.644, 16.759], [1.574, 3.817, 15.665], [1.547, 8.744, 15.728], [4.877, 10.3, 11.878], [5.025, 8.589, 18.838], [3.249, 3.124, 14.896], [7.411, 7.817, 13.432], [2.215, 7.447, 21.112], [2.501, 10.238, 13.884], [3.424, 0.897, 12.574], [9.391, 3.827, 19.515], [10.464, 5.989, 14.612], [1.396, 9.249, 20.995], [4.281, 4.697, 18.368], [5.792, 6.846, 18.42], [8.201, 9.949, 17.169], [8.91, 7.588, 22.71], [3.089, 7.78, 15.757], [8.392, 3.845, 11.65], [6.613, 1.702, 11.663], [3.536, 2.714, 16.607], [8.928, 2.864, 15.996], [4.425, 2.026, 13.915]]}, "structure_after_r2SCAN": {"cell_angstrom": [10.5, 10.5, 32.0], "elements": "O Si Si Si O O O Si O O O O O O O Si O O Si Si O O Si O O Si O O Si O Si O Si O Si O O O Si O O O O O Si Si O O O Si O O O O Si O O Si O O O O O Si O Si O Si Si Si O O O O Hf O O O Hf Hf O Hf O Hf Hf O O Hf O O O O Hf O O O O Hf Hf O O O Hf O O Hf O O O O Hf O Hf Hf O O Hf Hf Hf O O O O O O O O O Hf O O Hf Hf Hf Hf O O O O Hf O O O O O O O O O Sn O W O W O O O Sn O O Sn O O O O O O Sn W Sn W O Sn O O O O O W O W O O O O O", "tags": "000101011001010100111011011100010111100000010000100101010111101011000101121212111112222212121112122222221121222112121211212212111121221211222111111111111111111111111111111111111111111111", "positions_angstrom": [[7.743, 0.365, 5.693], [9.655, 6.299, 8.312], [7.18, 1.645, 6.568], [9.89, 7.376, 10.895], [1.966, 5.513, 5.895], [2.397, 3.497, 9.745], [10.245, 7.582, 7.527], [1.848, 8.92, 10.348], [2.207, 2.418, 13.247], [6.762, 8.245, 5.498], [7.498, 1.3, 8.146], [2.841, 1.127, 10.694], [8.402, 5.485, 7.661], [4.061, 7.844, 14.011], [0.429, 5.288, 8.233], [0.878, 3.147, 12.594], [3.124, 0.401, 6.919], [3.268, 7.054, 7.657], [10.157, 9.85, 12.177], [5.863, 5.213, 18.973], [4.017, 6.106, 12.134], [9.973, 4.476, 5.941], [5.38, 6.026, 11.262], [5.839, 4.44, 11.357], [5.882, 6.712, 7.486], [0.629, 6.007, 13.145], [0.883, 7.604, 10.294], [7.15, 10.113, 10.259], [1.796, 0.036, 7.789], [5.55, 1.588, 6.368], [4.544, 6.226, 8.244], [4.35, 8.471, 16.764], [3.195, 3.532, 8.336], [9.048, 6.681, 9.74], [1.203, 9.857, 14.595], [9.295, 0.401, 18.24], [6.779, 9.372, 17.789], [1.057, 1.199, 8.684], [6.973, 10.341, 8.695], [4.412, 6.795, 5.359], [4.245, 4.676, 7.861], [9.366, 8.758, 5.507], [4.045, 2.17, 8.444], [1.274, 4.702, 12.457], [7.913, 9.271, 6.087], [8.308, 4.665, 6.264], [7.144, 5.593, 5.46], [2.264, 9.379, 8.835], [0.568, 5.134, 17.555], [2.872, 6.86, 6.079], [5.365, 10.351, 8.337], [4.84, 6.382, 9.79], [7.734, 9.245, 7.736], [9.484, 0.73, 12.583], [6.051, 6.814, 5.874], [0.579, 2.446, 11.166], [7.751, 3.126, 6.238], [6.505, 0.04, 11.699], [0.929, 10.01, 11.164], [8.438, 5.218, 16.163], [6.485, 7.048, 11.772], [1.903, 3.441, 7.324], [9.898, 6.456, 12.207], [0.908, 4.65, 6.801], [1.829, 7.094, 13.224], [3.26, 7.427, 12.583], [0.64, 10.018, 6.818], [0.274, 8.526, 6.327], [4.538, 0.976, 7.486], [1.674, 2.03, 10.028], [1.712, 7.989, 5.689], [10.246, 3.107, 13.752], [0.73, 6.217, 20.634], [2.588, 5.488, 24.722], [10.441, 2.091, 22.449], [10.561, 1.992, 24.516], [7.226, 4.345, 19.031], [2.588, 8.988, 24.725], [5.264, 1.861, 22.208], [2.728, 4.161, 17.683], [9.147, 1.716, 20.958], [10.195, 5.562, 22.441], [1.299, 7.2, 22.848], [4.054, 8.987, 26.123], [6.718, 0.244, 25.021], [7.834, 1.995, 24.724], [5.306, 5.493, 24.539], [6.718, 7.242, 25.021], [4.062, 0.044, 22.0], [5.349, 0.241, 26.496], [2.171, 4.33, 19.509], [8.164, 3.744, 26.54], [10.36, 1.762, 19.284], [6.589, 3.887, 22.757], [1.235, 3.752, 22.766], [7.831, 8.994, 24.726], [8.675, 5.559, 20.993], [4.054, 1.986, 26.123], [9.311, 1.992, 26.104], [10.603, 7.242, 26.47], [8.163, 0.245, 26.538], [10.559, 5.491, 24.516], [4.053, 5.487, 26.121], [5.306, 8.992, 24.54], [3.807, 7.849, 22.097], [2.882, 0.296, 20.331], [2.906, 7.236, 26.539], [6.483, 2.162, 20.775], [2.906, 3.737, 26.539], [5.349, 7.238, 26.496], [1.474, 0.237, 25.004], [3.813, 2.059, 20.573], [10.632, 8.922, 22.384], [1.474, 3.737, 25.001], [0.843, 0.253, 22.905], [2.906, 0.237, 26.544], [7.892, 3.501, 20.869], [9.311, 5.491, 26.103], [2.624, 3.548, 21.223], [4.122, 3.542, 22.617], [10.604, 3.739, 26.472], [9.156, 9.263, 21.165], [10.601, 0.242, 26.471], [5.349, 3.741, 26.497], [6.426, 7.204, 22.825], [5.307, 1.994, 24.54], [6.473, 0.231, 22.924], [8.892, 7.308, 19.173], [5.429, 9.072, 22.418], [4.075, 9.879, 19.165], [2.589, 1.986, 24.725], [5.17, 5.344, 22.45], [1.473, 7.238, 25.001], [9.31, 8.992, 26.104], [8.068, 7.619, 20.996], [7.833, 5.492, 24.724], [0.474, 0.601, 15.283], [6.183, 3.524, 16.401], [8.164, 7.242, 26.538], [6.718, 3.743, 25.022], [10.559, 8.992, 24.516], [0.145, 9.149, 13.574], [5.659, 5.522, 20.58], [1.248, 1.887, 20.864], [2.903, 6.173, 16.408], [3.149, 5.539, 21.67], [9.224, 8.758, 11.41], [8.106, 0.215, 15.58], [3.069, 8.48, 11.357], [10.406, 4.42, 15.816], [7.191, 9.783, 12.923], [7.474, 3.912, 15.396], [7.592, 2.45, 14.018], [7.034, 3.392, 12.338], [6.858, 4.708, 13.801], [1.42, 2.305, 18.03], [9.241, 3.733, 22.548], [9.842, 5.609, 19.116], [6.253, 8.587, 20.575], [3.328, 7.282, 19.483], [9.327, 1.398, 14.459], [1.701, 0.93, 18.5], [4.152, 4.585, 14.579], [9.326, 8.46, 16.663], [1.774, 3.756, 15.615], [1.699, 8.719, 15.718], [4.932, 10.288, 11.784], [5.271, 8.397, 18.773], [3.429, 3.066, 14.84], [7.332, 7.83, 13.462], [2.487, 7.182, 21.031], [2.573, 10.176, 13.808], [3.479, 0.849, 12.511], [9.667, 3.636, 19.424], [10.572, 5.924, 14.621], [1.677, 8.991, 20.899], [4.536, 4.561, 18.309], [6.031, 6.68, 18.265], [8.385, 9.808, 17.117], [9.249, 7.299, 22.705], [3.227, 7.72, 15.682], [8.506, 3.808, 11.642], [6.691, 1.707, 11.7], [3.764, 2.617, 16.524], [9.092, 2.834, 16.0], [4.547, 1.957, 13.814]]}, "run_times": ["melt and quench of 2 cells with the learned potential PET-MAD, 64 runs (186 atoms): 2,515 to 9,291 s each on 4 vCPUs (AMD EPYC, Intel Xeon).", "r²SCAN relaxation, 127 runs (186 atoms): 167 to 864 s each on 16 vCPUs (AMD EPYC, Intel Xeon).", "HSE06 single point, 4 runs (186 atoms): 613 to 890 s each on 16 vCPUs (AMD EPYC)."]}